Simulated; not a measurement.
{"formula": "KLiOsBr6", "space_group": "P-31c", "property": "magnetic ground state among collinear orders", "method": {"name": "r²SCAN+rVV10", "program": "dft", "known_error": "On insulators without a U in our tests, it told rightly whether a magnet has a net moment or is an antiferromagnet in 124 of 135, missed measured ordered moments by 0.4 μB on average, and gave an order to 9 of 22 that really have none. Its competing phases and elements may have used any of our builds. Put on one zero, their energies agreed within 0.13 meV per atom in nine of ten, but about one magnetic run in fifty ended in another state."}, "notes": ["The moments are spins alone, and a site's is that within a sphere whose radius is about 0.4 of its atom's shortest bond. That holds only a third to three quarters of a 4d or 5d ion's spin.", "The values with spin–orbit coupling rest on a further run, with no atom moved and the spins started along c. All the others leave it out.", "The ground state's two gaps alone don't show whether spin–orbit coupling has inverted the bands.", "Without a U, the gap in r²SCAN+rVV10 of a compound with moments on an open d shell can be several times too narrow.", "With spin–orbit coupling a gap in r²SCAN+rVV10 is usually too narrow, unless the bands are inverted, so it needn't be nearer the real one than the gap without.", "The magnetic orders were compared without spin–orbit coupling, which is strong on Os, and can change which is lowest."], "caution": "Some of these results are doubtful; see the notes after them.", "values": {"magnetic_order": "ferromagnetic", "kind_of_order_is_decided_in_this_method": false, "net_moment_μB_per_formula_unit": 2.0, "magnetisation_T": 0.085, "site_moments_μB": {"Os": 1.26, "Br": 0.05}, "with_spin_orbit": {"sizes_of_spin_moments_μB": {"Os": 1.14}, "net_spin_moment_μB_per_formula_unit": 1.84}, "without_it_on_the_same_k_points": {"sizes_of_spin_moments_μB": {"Os": 1.26}, "net_spin_moment_μB_per_formula_unit": 2.0}, "list_of_orders": [{"order": "parallel spins", "energy_meV_per_magnetic_atom": 0}, {"order": "spins opposed in none of the Os–Os pairs at 6.73 Å and half at 7.96 Å", "energy_meV_per_magnetic_atom": 0.3}, {"order": "spins opposed in none of the Os–Os pairs at 6.73 Å and all at 7.96 Å", "energy_meV_per_magnetic_atom": 0.7}, {"order": "spins opposed in 2/3 of the Os–Os pairs at 6.73 Å and 1/3 at 7.96 Å", "energy_meV_per_magnetic_atom": 2.2}]}, "structure": {"cell": {"a": 6.733, "c": 13.891}, "sites": [["K", "2b", 0, 0, 0], ["Li", "2c", "1/3", "2/3", 0.25], ["Os", "2d", "2/3", "1/3", 0.25], ["Br", "12i", 0.0204, 0.3801, 0.6453]], "relaxed_in": "r²SCAN+rVV10", "starting_structure": "a calculated one from the Alexandria database"}, "ground_state": {"method": "r²SCAN+rVV10", "program": "dft", "energy_above_hull_meV_per_atom": 55}, "notes_on_the_results": {"notes": ["By their coarse meshes of k-points, the list's energies can be several meV off.", "The magnetic order is undecided, since the lowest states are too close to rank with confidence. One of them has opposed spins and no net moment, and the values are for another.", "This is the lowest state found from seven collinear starts. The list's distances and energies, per Os, are from rougher runs with fewer k-points, on the structure relaxed from parallel spins. With the full k-points, and relaxed only where that promised a gain, the best other state lies 0.3 meV per Os higher. In the rougher runs, an opposed order at +2.2 meV per Os has a gap in r²SCAN+rVV10 that is 0.05 eV wider than parallel spins'. The list leaves out further states, from +2.4 up.", "By the formula's charges, its Os has four 5d electrons, and in an octahedron spin–orbit coupling usually leaves such an ion with no moment (J = 0). So the real crystal may well have no moments on Os, and no order of them. In our tests K₂OsBr₆ and Ba₂YIrO₆ kept their moments even with the coupling, though both are really non-magnetic (Warzanowski et al., doi:10.1103/PhysRevB.108.125120, 2023; and Hammerath et al., arXiv:1707.06027, 2017)."]}}